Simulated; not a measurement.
{"formula": "SrY5Zn6", "space_group": "Cmmm", "property": "electric field gradients and quadrupole couplings", "method": {"name": "r²SCAN", "program": "dft", "known_error": "In our tests on 74 crystals, 83 quadrupole couplings of various elements lay typically 10% from the measured ones, and within 25% four times in five, though small ones can be far off."}, "notes": ["The gradients are for atoms at rest. Vzz is the tensor's principal value of largest size. A coupling is the size of eQVzz/h, for the isotope's tabulated quadrupole moment Q (Stone, IAEA, INDC(NDS)-0833, 2021). A site's number counts its element's sites in the structure's order."], "caution": "Some of these results are doubtful; see the notes after them.", "structure": {"cell": {"a": 5.102, "b": 15.366, "c": 7.195}, "sites": [["Sr", "2a", 0, 0, 0], ["Y", "2d", 0, 0, 0.5], ["Y", "4i", 0, 0.3329, 0], ["Y", "4j", 0, 0.3362, 0.5], ["Zn", "4l", 0, 0.5, 0.2705], ["Zn", "8n", 0, 0.1734, 0.2607]], "relaxed_in": "r²SCAN", "starting_structure": "a guess, made by putting other elements into a known structure and scaling its cell"}, "values": {"sites": {"Sr": {"Vzz_1e21_V_per_m2": 0.89, "asymmetry": 0.74, "isotope": "87Sr", "quadrupole_coupling_size_MHz": 6.59, "highest_NQR_line_MHz": 1.05}, "Y1": {"Vzz_1e21_V_per_m2": 4.6, "asymmetry": 0.28}, "Y2": {"Vzz_1e21_V_per_m2": -2.38, "asymmetry": 0.22}, "Y3": {"Vzz_1e21_V_per_m2": 0.96, "asymmetry": 0.9}, "Zn1": {"Vzz_1e21_V_per_m2": -1.35, "asymmetry": 0.85, "Vzz_axis": "along b", "isotope": "67Zn", "quadrupole_coupling_size_MHz": 3.98, "highest_NQR_line_MHz": 1.08}, "Zn2": {"Vzz_1e21_V_per_m2": 1.43, "asymmetry": 0.28, "Vzz_axis": "along its bonds to Sr and Y", "isotope": "67Zn", "quadrupole_coupling_size_MHz": 4.23, "highest_NQR_line_MHz": 1.25}}}, "ground_state": {"method": "r²SCAN", "program": "dft", "energy_above_hull_meV_per_atom": 44, "magnetic_order": "none"}, "notes_on_the_results": {"notes": ["At Zn1, a coarser mesh of k-points changes the gradient by 5%.", "At Sr, Y1, Y2 and Y3, a coarser mesh of k-points may change the gradient by up to a quarter, or by 0.04 × 10²¹ V/m² where it is small.", "Where the asymmetry is near 1, Vzz's sign and axis say little."]}, "run_times": {"this_property": ["r²SCAN single point with electric field gradients, 2 runs (12 atoms): 11 s (320 k-points) and 18 s (648 k-points) on 16 vCPUs (AMD EPYC)."]}}